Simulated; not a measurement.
{"formula": "BaB2O4", "space_group": "Imma", "property": "band gap", "method": {"name": "HSE06, without phonons or spin–orbit coupling, but for the values that name the coupling", "program": "dft"}, "notes": ["Coordinates of k are in the reciprocal axes of the conventional cell."], "structure": {"cell": {"a": 4.722, "b": 10.159, "c": 6.506}, "sites": [["Ba", "4e", 0, 0.25, 0.0349], ["B", "8h", 0, 0.0435, 0.642], ["O", "8g", 0.25, 0.5909, 0.25], ["O", "8h", 0, 0.096, 0.4192]], "relaxed_in": "r²SCAN", "starting_structure": "a calculated one from the Open Quantum Materials Database"}, "values": {"band_gap_eV": 6.84, "gap_type": "indirect", "valence_top_at": "zone-boundary point k = (0, 1, 0)", "conduction_bottom_at": "Γ", "least_direct_gap_eV": 6.96, "least_direct_gap_at": "Γ", "band_gap_with_spin_orbit_eV": 6.85}, "measured": ["Measured on BaB2O4 (β, R3c): band gap 6.2 eV.", "Measured on Ba3(B3O6)2 (β, R3c): band gap 6.24 eV (single crystal, 298 K, indirect, optical absorption edge).", "Measured on BaB2O4 (β, R3c): band gap 6.43 eV (single crystal, 298 K, direct)."], "ground_state": {"method": "r²SCAN", "program": "dft", "energy_above_hull_meV_per_atom": 35, "band_gap_eV": 5.58, "magnetic_order": "none"}, "notes_on_the_results": {"notes": ["The gap with spin–orbit coupling is HSE06's, plus the 0.01 eV that the coupling adds to the gap in r²SCAN on this structure.", "The remaining notes are on the crystal's structure and ground state.", "The crystal's relaxation began in space group C2/c with 14 atoms in the primitive cell, and ended within 0.03 Å of the higher symmetry of space group Imma.", "The crystal lies 35 meV per atom above another structure of this formula, one from our own calculations in space group P2_1/c.", "Another structure of this formula, a measured one (COD 2015570) in space group R3c, lies 26 meV per atom below the crystal."], "on_the_method": {"known_error": "In our tests on 19 crystals other than halides to which it gave over 6 eV, HSE06 missed the measured gap, mostly an edge of absorption, by 0.65 eV on average, and was usually too narrow."}}, "run_times": {"this_property": ["HSE06 single point with band energies (14 atoms, 45 k-points, bands at 3 k-points): 10 s on 16 vCPUs (AMD EPYC).", "r²SCAN+SOC single point with band energies (14 atoms, 72 k-points, with a search for the band edges over many further k-points): 11 s on 16 vCPUs (Intel Xeon).", "Together these used 5.6 vCPU-minutes.", "Of these, the runs added for a study of the band edges with spin–orbit coupling (methods run: r²SCAN+SOC) used 2.9 vCPU-minutes.", "A calculation may also rest on runs that weren't added for it."]}}